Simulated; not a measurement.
{"formula": "Be3(PO4)2·2H2O", "space_group": "C2/c", "property": "refractive index and optical absorption", "method": {"name": "r²SCAN by independent particles, moved to HSE06's gap, without excitons, local fields, phonons or spin–orbit coupling", "program": "dft", "known_error": "In our tests on 54 crystals with direct gaps over 1.2 eV, it missed the refractive index measured below the gap by 3% on average, while Abbe numbers were about a quarter too high, and absorption near the edge was often only half the measured."}, "notes": ["The onsets share the error of HSE06's gap. In our tests on 19 crystals other than halides to which it gave over 6 eV, HSE06 missed the measured gap, mostly an edge of absorption, by 0.65 eV on average, and was usually too narrow.", "The remaining notes are on the crystal's structure and ground state.", "The gap in r²SCAN is typically 20 to 30% too narrow, by our tests."], "values": {"refractive_index_at_long_wavelengths": 1.55, "electronic_permittivity": 2.4, "refractive_index_at_589_nm": 1.56, "refractive_index_at_589_nm_by_polarisation": {"at 37° from c": 1.54, "at 32° from a": 1.56, "along b": 1.57}, "birefringence_at_long_wavelengths": 0.021, "birefringence_at_589_nm": 0.021, "abbe_number": 97, "onset_of_direct_absorption_at_1_per_μm_eV": 8.83, "onset_above_band_gap_eV": 0.92, "onset_of_direct_absorption_at_10_per_μm_eV": 9.49, "direct_absorption_at_589_nm_per_μm": 0, "efficiency_of_an_ideal_solar_cell_0.5_μm_thick_by_direct_absorption_percent": 0.0}, "structure": {"cell": {"a": 15.95, "b": 4.57, "c": 9.531, "beta": 94.36}, "sites": [["Be", "4e", 0, 0.1941, 0.25], ["Be", "8f", 0.2479, 0.0498, 0.1575], ["H", "8f", 0.0651, 0.3904, 0.6878], ["H", "8f", 0.0916, 0.3403, 0.0945], ["P", "8f", 0.1551, 0.0464, 0.3965], ["O", "8f", 0.0462, 0.4254, 0.1458], ["O", "8f", 0.0663, 0.0158, 0.8336], ["O", "8f", 0.1668, 0.0782, 0.0456], ["O", "8f", 0.1757, 0.3706, 0.3941], ["O", "8f", 0.219, 0.1123, 0.8026]], "relaxed_in": "r²SCAN", "starting_structure": "a measured one from the Crystallography Open Database"}, "ground_state": {"method": "r²SCAN", "program": "dft", "energy_above_hull_meV_per_atom": 0, "magnetic_order": "none"}, "notes_on_the_results": {"notes": ["Every transition is moved up by 1.22 eV, which makes the least direct gap 7.91 eV, as in HSE06. That is also its band gap.", "The transition across r²SCAN's least direct gap, at Γ, is forbidden or nearly so: its Kane energy 2|p|²/m is under 0.01 eV. The first transition at that point whose mean Kane energy is 1 eV or more lies 1.03 eV higher.", "Direct absorption that is under 1 per μm, but can still matter in a thick piece, begins at the least direct gap of 7.91 eV.", "Some polarisation reaches 1 per μm at 8.46 eV, and at 9.04 eV all of them do, a spread of 0.59 eV. The first polarisation lies at 41° from a and the last at 16° from a, 57° apart.", "Up to 15 eV, the mean ε₂, smoothed, has a peak of 3.1 at 12.5 eV."]}, "run_times": {"this_property": ["HSE06 single point with band energies (38 atoms, 16 k-points, bands at 4 k-points): 26 s on 16 vCPUs (AMD EPYC).", "r²SCAN single point with independent-particle optics, 2 runs (38 atoms, 48 k-points): 12 s (1 k-point for the optics, 69 empty bands) and 3.1 min (98 empty bands) on 16 vCPUs (AMD EPYC).", "Together these used 60 vCPU-minutes."]}}